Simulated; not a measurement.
{"formula": "Ta2V3Sn", "space_group": "P6_3/mmc", "property": "relaxed structure and formation energy", "method": {"name": "r²SCAN", "program": "dft", "known_error": "On alloys and other crystals with few anions or none in our tests, it missed measured formation enthalpies by 0.05 eV per atom and volumes by 1.5% on average. Its competing phases and elements may have used any of our builds. Put on one zero, their energies agreed within 0.13 meV per atom in nine of ten, but about one magnetic run in fifty ended in another state."}, "notes": ["A learned potential took the relaxation's first steps, and DFT finished it. No distortion of lower symmetry was looked for, except any that an order of spins or orbitals brings, so the crystal may be unstable against one.", "The values with spin–orbit coupling rest on a further run, with no atom moved. All the others leave it out.", "The hull is built from a list of measured and predicted phases of these elements, in the same method. Most of those were relaxed by a learned potential and then loosely by DFT, which in a few left the potential's cell as it was.", "In our tests the cohesive energies of 22 transition metals missed by 0.4 eV per atom on average, and a compound carries its elements' errors in proportion.", "The states at the Fermi level are averaged over about 0.1 eV.", "The formation energy is relative to bcc Ta, bcc V and grey Sn.", "Our list of phases has no other structure of this formula, so none was compared.", "r²SCAN puts grey tin, the reference for Sn, about 0.1 eV per atom too far below white tin, the metal (against the real difference in Mehl et al., arXiv:2010.07168). So a metal's formation energy can be about 0.1 eV too high for each Sn atom, as our fit to measured intermetallics also finds, with a wide scatter. That changes its energy above the hull only where elemental Sn is a competing phase."], "structure": {"cell": {"a": 5.057, "c": 8.676}, "sites": [["Ta", "4f", "1/3", "2/3", 0.0647], ["V", "6h", 0.8219, 0.6438, 0.25], ["Sn", "2a", 0, 0, 0]], "relaxed_in": "r²SCAN", "before_relaxation": {"source": "a guess, made by putting other elements into another crystal's structure, and relaxing or resizing it with learned potentials", "space_group": "P6_3/mmc", "cell": {"a": 5.056, "c": 8.724}, "sites": [["Ta", "4f", "1/3", "2/3", 0.0653], ["V", "6h", 0.8222, 0.6444, 0.25], ["Sn", "2a", 0, 0, 0]]}}, "values": {"formation_energy_eV_per_atom": -0.081, "energy_above_hull_meV_per_atom": 57, "cohesive_energy_eV_per_atom": 5.61, "band_gap_eV": 0.0, "states_at_fermi_level_per_eV_per_atom": 1.26, "unenhanced_sommerfeld_coefficient_mJ_per_K2_per_mol_of_atoms": 2.97, "density_g_per_cm3": 10.95, "volume_Å3_per_atom": 16.01, "magnetic_order": "none", "formation_energy_with_spin_orbit_eV_per_atom": -0.085, "band_gap_with_spin_orbit_eV": 0.0, "states_at_fermi_level_with_spin_orbit_per_eV_per_atom": 1.23, "dimensions_of_bonding": 3, "is_polar": false, "nearest_neighbours_Å": {"V–V": 2.36, "V–Sn": 2.67, "Ta–Sn": 2.97}, "neighbours": {"Ta": "3 Sn at 2.97 Å, 9 V (6 at 3.00 and 3 at 3.05 Å) and 4 Ta (3 at 3.13 and 1 at 3.22 Å)", "V": "4 V (2 at 2.36 and 2 at 2.70 Å, the nearest two 60° apart), 2 Sn at 2.67 Å and 6 Ta (4 at 3.00 and 2 at 3.05 Å) [icosahedron]", "Sn": "6 V at 2.67 Å and 6 Ta at 2.97 Å [icosahedron]"}, "lowest_mixture_of_other_formulas": [{"formula": "TaV2", "space_group": "P6_3/mmc", "share_of_atoms": 0.391, "formation_energy_eV_per_atom": -0.136, "structure_is_by_analogy": true}, {"formula": "V2Sn", "space_group": "I4/mmm", "share_of_atoms": 0.359, "formation_energy_eV_per_atom": -0.17, "structure_is_from": "OQMD"}, {"formula": "Ta13Sn3", "space_group": "Pmmm", "share_of_atoms": 0.25, "formation_energy_eV_per_atom": -0.091, "structure_is_from": "our own calculations"}], "energy_above_that_mixture_meV_per_atom": 57}, "notes_on_the_results": {"notes": ["The TaV₂ in the mixture lies 15 meV per atom below a measured form, which is in space group Fd-3m (COD 1527465).", "The relaxed crystal is itself among the listed phases, one built by analogy with a form of Ta₂V₃Ge.", "No lower state came from starting with parallel or opposed spins."]}, "run_times": {"relaxation_and_ground_state": ["The learned potential PET-OMat, first guess at the structure, which DFT may not use (12 atoms): 7 s on 4 vCPUs (Intel Xeon).", "r²SCAN single point, 7 runs (12 atoms): from 9 s (320 k-points, light settings) to 28 s (320 k-points, spin-polarised, light settings) on 4 vCPUs (AMD EPYC), summing to 2.1 min.", "r²SCAN single point, 5 runs (spin-polarised, light settings): from 26 s to 41 s (both of those: 12 atoms, 320 k-points) on 16 vCPUs (AMD EPYC), summing to 2.6 min.", "r²SCAN relaxation, 2 runs (12 atoms): 7 s (600 k-points, 4 steps) and 10 s (320 k-points, 6 steps) on 16 vCPUs (AMD EPYC).", "r²SCAN single point with band energies (12 atoms, 320 k-points, bands at 125 k-points): 12 s on 16 vCPUs (AMD EPYC).", "r²SCAN single point with density of states (12 atoms, 144 k-points, 1,152-point k-mesh for the density of states): 17 s on 4 vCPUs (AMD EPYC).", "r²SCAN+SOC single point with density of states (12 atoms, 144 k-points, 1,152-point k-mesh for the density of states): 27 s on 16 vCPUs (AMD EPYC).", "Together these used 67 vCPU-minutes."]}}